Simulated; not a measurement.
{"formula": "SrGeF6", "space_group": "Fm-3m", "property": "effective masses", "method": {"name": "r²SCAN without spin–orbit coupling or phonons, as the bare bands' conductivity masses, averaged over each edge's carriers at 300 K", "program": "The DFT code and BoltzTraP2 26.3.1", "known_error": "We have no test on bands as narrow as its holes', whose masses depend strongly on the functional, and whose real carriers often hop as small polarons, while in our tests the electrons' masses of 12 semiconductors were 8% off HSE06's."}, "notes": ["The distance to the next band is the least at one k-point, among the states within 0.1 eV of the edge.", "The remaining notes are on the crystal's structure and ground state.", "The gap of a halide in r²SCAN is typically 25 to 35% too narrow, by our tests."], "structure": {"cell": {"a": 8.411}, "sites": [["Sr", "4a", 0, 0, 0], ["Ge", "4b", 0.5, 0.5, 0.5], ["F", "24e", 0.2861, 0, 0]], "relaxed_in": "r²SCAN", "starting_structure": "a calculated one from the Open Quantum Materials Database"}, "values": {"electron_mass_mₑ": 0.65, "electron_density_of_states_mass_mₑ": 0.64, "effective_density_of_conduction_states_at_300_K_per_cm3": 1.3e+19, "conduction_bottom_at": "Γ", "distance_to_the_next_conduction_band_eV": 3.01, "hole_mass_mₑ": 8.8, "hole_density_of_states_mass_mₑ": 28, "effective_density_of_valence_states_at_300_K_per_cm3": 3.7e+21, "valence_top_at": "Γ", "distance_to_the_next_valence_band_eV": 0.0}, "ground_state": {"method": "r²SCAN", "program": "dft", "energy_above_hull_meV_per_atom": 33, "magnetic_order": "none"}, "notes_on_the_results": {"notes": ["Three bands meet at the valence top.", "The remaining notes are on the crystal's structure and ground state.", "The crystal lies 33 meV per atom above another structure of this formula, one built by analogy with a form of BaGeF₆, in space group R-3m."]}, "run_times": {"this_property": ["r²SCAN single point with band energies, 4 runs (8 atoms, 4×4×4 k-mesh): from 5 s (bands at 20 k-points) to 14 s (bands at 110 k-points) on 4 vCPUs (AMD EPYC), summing to 36 s.", "r²SCAN single point with band energies, 2 runs (8 atoms, 4×4×4 k-mesh, bands at 320 k-points): 7 to 16 s each on 16 vCPUs (AMD EPYC).", "BoltzTraP2, band interpolation and Boltzmann transport (8 atoms, 4 bands, 165 irreducible k-points): 5 s on 4 vCPUs (Intel Xeon).", "Together these used 8.9 vCPU-minutes."]}}